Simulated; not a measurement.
{"material": "amorphous Ti₀.₉Al₀.₁O₁.₉₅ on Ga₂AsSb", "family": "amorphous insulators on silicon, germanium and other cubic channels", "design": {"channel": "Ga2AsSb", "host": "Ti", "guest": "Al", "share": 0.1, "nitrogen": 0}, "what": "one periodic stack of amorphous Ti₀.₉Al₀.₁O₁.₉₅ and Ga₂AsSb(001), with two interfaces", "formula": "Al6Ga48Ti49As20O119Sb20", "method": "A stack is periodic, with two abrupt interfaces on Ga₂AsSb(001), and has no native oxide, interlayer, hydrogen or fixed charge. Both of the channel's faces end in Ga. The insulator has just enough extra anions to take the electrons of the faces' cut bonds. The channel is an unstrained, ordered cell of eight atoms, and not a random alloy. The insulator was melted and quenched between the faces by the learned potential PET-MAD, with every mass set to 25 u, under restraints that keep the channel whole, its back bonds free of anions, the anions apart and the film unpolarised. Then r²SCAN relaxed it for up to about eight steps at one k-point, with the channel's inner planes held, and lined up the two sides by the potentials at their atoms. The insulator's edges are medians over 6 cells of the glass alone, which PET-MAD quenched and r²SCAN relaxed. They are from PBE0 with 1/ε∞ of exact exchange, in one snapshot of PET-MAD's zero-point and 300 K vibrations. The channel's edges are HSE06's at r²SCAN's lattice, with the valence edge raised as spin–orbit coupling raises r²SCAN's. The code is our DFT code, but for the channel's lattice and spin–orbit shift and the glass's ε∞, which are VASP's.", "check_against_measurements": {"summary": "This method failed its check, against internal photoemission from one group on 12 channels and photoemission from seven groups on silicon. Between channels, a change in the insulator's conduction edge over the channel's valence edge was 0.68 eV off (root mean square), where 0.5 was allowed and predicting no change gives 0.70. A change of insulator was 0.69 eV off for electrons, against 0.64, and 0.87 for holes, against 0.92. Without silica, both were about twice as far off as predicting no change. Against internal photoemission, the conduction edges of insulators other than silica lay 0.5 eV too low on silicon, on average, and 0.5 eV too high on germanium. Barriers for holes were 0.7 eV too high on average, and Al₂O₃'s and HfO₂'s on silicon 0.9 to 2.3 eV too high. Nine of the alloy channels weren't compared, SiGe among them. The channel's gap, which the barrier for electrons subtracts, is unchecked, as are the density, the permittivity and the bonds.", "properties": {}}, "caveats": ["The potential feels no long-range field, and it sets where the ions near the interface end up, and so the interface's dipole. Melting eight pairs again in r²SCAN moved their mean barriers by up to 0.7 eV, and the standard errors leave that out.", "A stack has a gap if r²SCAN gives it over 0.3 eV at its one k-point. The others are averaged in, and the mean is unsound if they are the majority.", "By our own rule, a cell is partly crystallised if its cations' strongest Bragg peak is over half a perfect crystal's. Glassy ones have 0.15 to 0.4 of it, and some lie between.", "The hybrid's gaps of these glasses can miss those of real films by about 2 eV either way. Silica's is 9.9 eV against a measured 8.9 (Afanas'ev and Stesmans, 2000)."], "this_stack": {"electron_barrier_ev": 1.094, "hole_barrier_ev": 3.255, "r2scan_gap_at_one_k_point_ev": 0.792}, "mean_of_all_stacks": {"electron_barrier_ev": 1.006, "hole_barrier_ev": 3.342, "percent_with_a_gap": 100.0}, "partly_crystallised": false, "strongest_bragg_peak_of_the_cations": 0.154, "mean_atom_of_the_channel_faces": {"bonds_to_insulator_anions": 2.062, "bonds_to_insulator_cations": 0.188, "bonds_along_the_face": 0.0, "share_with_under_four_bonds": 0.062}, "largest_force_left_ev_angstrom": 0.082, "quench_ps": 13.8, "structure_from_learned_potential": {"lattice_angstrom": [[11.814, 0.0, 0.0], [0.0, 11.814, 0.0], [0.0, 0.0, 33.904]], "sites_fractional": [["Ga", 0.0129, 0.0078, 0.4421], ["Ga", 0.2652, 0.2871, 0.4378], ["Ga", 0.9954, 0.4728, 0.4374], ["Ga", 0.2103, 0.7469, 0.4208], ["Ga", 0.5074, 0.9792, 0.4291], ["Ga", 0.7759, 0.2905, 0.4395], ["Ga", 0.503, 0.4619, 0.441], ["Ga", 0.7249, 0.7477, 0.4338], ["As", 0.1289, 0.3785, 0.391], ["Sb", 0.3736, 0.129, 0.396], ["As", 0.1116, 0.8935, 0.3874], ["Sb", 0.3817, 0.6196, 0.3977], ["As", 0.6329, 0.3773, 0.392], ["Sb", 0.8718, 0.1273, 0.3976], ["As", 0.6254, 0.868, 0.3858], ["Sb", 0.8747, 0.6224, 0.3959], ["Ga", 0.0077, 0.2463, 0.3506], ["Ga", 0.2438, 0.008, 0.3484], ["Ga", 0.0037, 0.749, 0.349], ["Ga", 0.2454, 0.5052, 0.3494], ["Ga", 0.5096, 0.2493, 0.3503], ["Ga", 0.7455, 0.005, 0.3489], ["Ga", 0.5041, 0.7404, 0.3478], ["Ga", 0.7409, 0.5061, 0.3488], ["As", 0.125, 0.125, 0.3049], ["Sb", 0.375, 0.375, 0.3049], ["As", 0.125, 0.625, 0.3049], ["Sb", 0.375, 0.875, 0.3049], ["As", 0.625, 0.125, 0.3049], ["Sb", 0.875, 0.375, 0.3049], ["As", 0.625, 0.625, 0.3049], ["Sb", 0.875, 0.875, 0.3049], ["Ga", 0.0087, 0.0, 0.2613], ["Ga", 0.2413, 0.25, 0.2613], ["Ga", 0.0087, 0.5, 0.2613], ["Ga", 0.2413, 0.75, 0.2613], ["Ga", 0.5087, 0.0, 0.2613], ["Ga", 0.7413, 0.25, 0.2613], ["Ga", 0.5087, 0.5, 0.2613], ["Ga", 0.7413, 0.75, 0.2613], ["As", 0.125, 0.375, 0.2178], ["Sb", 0.375, 0.125, 0.2178], ["As", 0.125, 0.875, 0.2178], ["Sb", 0.375, 0.625, 0.2178], ["As", 0.625, 0.375, 0.2178], ["Sb", 0.875, 0.125, 0.2178], ["As", 0.625, 0.875, 0.2178], ["Sb", 0.875, 0.625, 0.2178], ["Ga", 0.0087, 0.25, 0.1742], ["Ga", 0.2413, 0.0, 0.1742], ["Ga", 0.0087, 0.75, 0.1742], ["Ga", 0.2413, 0.5, 0.1742], ["Ga", 0.5087, 0.25, 0.1742], ["Ga", 0.7413, 0.0, 0.1742], ["Ga", 0.5087, 0.75, 0.1742], ["Ga", 0.7413, 0.5, 0.1742], ["As", 0.125, 0.125, 0.1307], ["Sb", 0.375, 0.375, 0.1307], ["As", 0.125, 0.625, 0.1307], ["Sb", 0.375, 0.875, 0.1307], ["As", 0.625, 0.125, 0.1307], ["Sb", 0.875, 0.375, 0.1307], ["As", 0.625, 0.625, 0.1307], ["Sb", 0.875, 0.875, 0.1307], ["Ga", 0.999, 0.0099, 0.0872], ["Ga", 0.2507, 0.2419, 0.0866], ["Ga", 0.0086, 0.5009, 0.0858], ["Ga", 0.2347, 0.7551, 0.0893], ["Ga", 0.5097, 0.0001, 0.0831], ["Ga", 0.7334, 0.2559, 0.0865], ["Ga", 0.5036, 0.5096, 0.0868], ["Ga", 0.7398, 0.7461, 0.0881], ["As", 0.1288, 0.3642, 0.0452], ["Sb", 0.3855, 0.1378, 0.0349], ["As", 0.1205, 0.8792, 0.0488], ["Sb", 0.3587, 0.6294, 0.0433], ["As", 0.62, 0.3902, 0.0437], ["Sb", 0.8579, 0.1282, 0.0422], ["As", 0.6241, 0.8583, 0.0429], ["Sb", 0.8707, 0.6257, 0.0435], ["Ga", 0.0243, 0.2269, 0.0027], ["Ga", 0.2262, 0.009, 0.0041], ["Ga", 0.9897, 0.7745, 0.0019], ["Ga", 0.2569, 0.4683, 0.0013], ["Ga", 0.4872, 0.317, 0.9936], ["Ga", 0.751, 0.9656, 0.998], ["Ga", 0.4897, 0.7438, 0.9959], ["Ga", 0.7567, 0.486, 0.997], ["Ti", 0.5609, 0.827, 0.6767], ["O", 0.089, 0.0824, 0.9867], ["O", 0.174, 0.8946, 0.6616], ["Ti", 0.6149, 0.2364, 0.7568], ["O", 0.9392, 0.2973, 0.8091], ["Ti", 0.9142, 0.3428, 0.9287], ["Ti", 0.2612, 0.2786, 0.8815], ["Al", 0.4389, 0.3754, 0.512], ["Ti", 0.1482, 0.0211, 0.7648], ["O", 0.6849, 0.4404, 0.5899], ["Ti", 0.8335, 0.5222, 0.8639], ["O", 0.759, 0.3375, 0.7466], ["O", 0.4777, 0.8639, 0.9641], ["O", 0.1646, 0.5048, 0.5699], ["Ti", 0.6729, 0.376, 0.5226], ["Ti", 0.56, 0.0916, 0.6797], ["Al", 0.6156, 0.1477, 0.8511], ["O", 0.0897, 0.6511, 0.4358], ["O", 0.6725, 0.9865, 0.9516], ["O", 0.7505, 0.653, 0.8752], ["O", 0.2463, 0.1604, 0.7758], ["O", 0.9447, 0.9045, 0.5669], ["O", 0.1239, 0.3037, 0.866], ["O", 0.6778, 0.2084, 0.5996], ["Ti", 0.9945, 0.9866, 0.9556], ["Ti", 0.3555, 0.0812, 0.55], ["Al", 0.7136, 0.6485, 0.5235], ["O", 0.6083, 0.6507, 0.5643], ["O", 0.1867, 0.3658, 0.6227], ["O", 0.5412, 0.2287, 0.6585], ["O", 0.8244, 0.7196, 0.5458], ["Ti", 0.4941, 0.7632, 0.5611], ["Ti", 0.3352, 0.1768, 0.728], ["O", 0.7639, 0.5093, 0.5128], ["Ti", 0.0812, 0.9548, 0.8517], ["O", 0.4329, 0.1283, 0.595], ["O", 0.3391, 0.4274, 0.8933], ["O", 0.5918, 0.0022, 0.8627], ["Al", 0.2013, 0.8383, 0.931], ["O", 0.2165, 0.0728, 0.7111], ["O", 0.9608, 0.5012, 0.7603], ["O", 0.6712, 0.7167, 0.4805], ["O", 0.2596, 0.1892, 0.927], ["O", 0.2899, 0.7193, 0.9206], ["O", 0.573, 0.6392, 0.7574], ["O", 0.9939, 0.4947, 0.6454], ["O", 0.3168, 0.6539, 0.7611], ["O", 0.1802, 0.3122, 0.4826], ["O", 0.0498, 0.3392, 0.5392], ["Ti", 0.7167, 0.4226, 0.6965], ["O", 0.3924, 0.7962, 0.6015], ["Ti", 0.121, 0.6552, 0.4897], ["O", 0.5351, 0.3144, 0.5468], ["Ti", 0.6403, 0.3263, 0.9049], ["Ti", 0.547, 0.9412, 0.9262], ["Ti", 0.1042, 0.7572, 0.662], ["O", 0.6781, 0.2833, 0.4815], ["O", 0.8682, 0.0922, 0.9534], ["O", 0.5986, 0.9594, 0.654], ["O", 0.6028, 0.4858, 0.6612], ["O", 0.4074, 0.8266, 0.6838], ["Ti", 0.3125, 0.0546, 0.9096], ["O", 0.9938, 0.0036, 0.9027], ["Ti", 0.3439, 0.7487, 0.8665], ["O", 0.4294, 0.3661, 0.6214], ["Ti", 0.9525, 0.7526, 0.5688], ["O", 0.2362, 0.8746, 0.741], ["O", 0.5724, 0.4771, 0.8921], ["O", 0.4222, 0.6189, 0.8749], ["Ti", 0.8364, 0.0828, 0.9027], ["O", 0.0769, 0.8481, 0.9586], ["O", 0.7802, 0.6294, 0.628], ["O", 0.1729, 0.9128, 0.8087], ["O", 0.742, 0.0388, 0.5337], ["Ti", 0.8622, 0.3964, 0.7821], ["O", 0.7069, 0.1751, 0.8917], ["Al", 0.3595, 0.1703, 0.8101], ["O", 0.387, 0.8005, 0.8133], ["Ti", 0.7181, 0.8163, 0.8656], ["O", 0.5527, 0.7006, 0.6451], ["Ti", 0.6029, 0.0195, 0.514], ["Ti", 0.2843, 0.9394, 0.6955], ["O", 0.1138, 0.1036, 0.4663], ["O", 0.0367, 0.3024, 0.9559], ["O", 0.4567, 0.0693, 0.9244], ["O", 0.939, 0.5081, 0.569], ["O", 0.645, 0.8304, 0.7226], ["O", 0.7024, 0.5763, 0.9544], ["O", 0.2693, 0.9552, 0.955], ["Ti", 0.0682, 0.5773, 0.9326], ["O", 0.4536, 0.2158, 0.7661], ["O", 0.6373, 0.8239, 0.8155], ["O", 0.4586, 0.4826, 0.8024], ["O", 0.5414, 0.2815, 0.863], ["O", 0.6154, 0.7881, 0.9039], ["Ti", 0.043, 0.4077, 0.6013], ["O", 0.227, 0.6752, 0.6583], ["O", 0.9581, 0.5819, 0.8388], ["O", 0.6593, 0.1845, 0.804], ["Ti", 0.3374, 0.8415, 0.4992], ["O", 0.797, 0.9351, 0.8799], ["O", 0.2146, 0.7019, 0.8383], ["O", 0.6422, 0.1215, 0.7232], ["O", 0.9819, 0.8337, 0.8444], ["O", 0.0529, 0.0909, 0.8309], ["Ti", 0.1035, 0.1885, 0.5116], ["Ti", 0.5243, 0.2488, 0.6007], ["Ti", 0.3775, 0.6959, 0.6403], ["O", 0.0774, 0.6888, 0.8978], ["O", 0.5507, 0.8895, 0.5398], ["O", 0.8136, 0.5477, 0.7009], ["Ti", 0.9054, 0.6029, 0.6605], ["O", 0.8867, 0.8904, 0.9842], ["O", 0.4126, 0.891, 0.4582], ["O", 0.4206, 0.8855, 0.8801], ["O", 0.239, 0.5593, 0.495], ["Ti", 0.2418, 0.7696, 0.7855], ["O", 0.5704, 0.3644, 0.7206], ["Ti", 0.4504, 0.4207, 0.8506], ["O", 0.03, 0.5132, 0.4916], ["Ti", 0.1765, 0.4368, 0.5201], ["Al", 0.0108, 0.2259, 0.8461], ["O", 0.3091, 0.9385, 0.5395], ["O", 0.8952, 0.3702, 0.4609], ["Ti", 0.6743, 0.7495, 0.7661], ["O", 0.3215, 0.3872, 0.5432], ["Ti", 0.3594, 0.5616, 0.926], ["O", 0.779, 0.3954, 0.8937], ["Ti", 0.4382, 0.563, 0.755], ["O", 0.4038, 0.7182, 0.5225], ["O", 0.7745, 0.4713, 0.8186], ["O", 0.0791, 0.7073, 0.7815], ["O", 0.4863, 0.6288, 0.9511], ["O", 0.062, 0.7182, 0.5339], ["O", 0.3848, 0.4222, 0.9747], ["O", 0.9735, 0.1242, 0.5298], ["O", 0.209, 0.7903, 0.4752], ["O", 0.8228, 0.7101, 0.7681], ["O", 0.2005, 0.9187, 0.8868], ["Ti", 0.4908, 0.9193, 0.8305], ["O", 0.8108, 0.3207, 0.5441], ["O", 0.3035, 0.1287, 0.8593], ["Ti", 0.9597, 0.6496, 0.7524], ["O", 0.9255, 0.9386, 0.4796], ["O", 0.4372, 0.037, 0.8071], ["O", 0.3758, 0.5711, 0.6108], ["O", 0.9204, 0.2146, 0.8886], ["O", 0.0172, 0.0142, 0.7511], ["O", 0.6238, 0.0129, 0.4627], ["O", 0.5429, 0.4737, 0.4946], ["O", 0.5813, 0.2994, 0.9512], ["O", 0.3496, 0.3117, 0.8325], ["O", 0.4119, 0.5185, 0.704], ["O", 0.214, 0.5304, 0.9509], ["O", 0.7765, 0.3427, 0.6591], ["O", 0.3949, 0.3542, 0.4612], ["O", 0.4195, 0.0558, 0.7007], ["Ti", 0.8918, 0.9974, 0.5278], ["Ti", 0.6157, 0.6161, 0.9156], ["Ti", 0.0517, 0.6999, 0.8423], ["O", 0.0157, 0.6346, 0.9759], ["Ti", 0.465, 0.3884, 0.6791], ["Ti", 0.9125, 0.4346, 0.5254], ["O", 0.2249, 0.1567, 0.5422], ["O", 0.0006, 0.692, 0.7001], ["O", 0.9964, 0.724, 0.6245], ["O", 0.8239, 0.3677, 0.9708], ["Ti", 0.6469, 0.5715, 0.6165], ["O", 0.9411, 0.2968, 0.6084], ["Ti", 0.7851, 0.3162, 0.6034], ["O", 0.3453, 0.2997, 0.6987], ["O", 0.4684, 0.1077, 0.5158], ["O", 0.9609, 0.4835, 0.9088], ["Ti", 0.2946, 0.4398, 0.5967]]}, "structure_after_r2scan": {"lattice_angstrom": [[11.814, 0.0, 0.0], [0.0, 11.814, 0.0], [0.0, 0.0, 33.904]], "sites_fractional": [["Ga", 0.0151, 0.9983, 0.4398], ["Ga", 0.2672, 0.2864, 0.4359], ["Ga", 0.9989, 0.4762, 0.4371], ["Ga", 0.2084, 0.7363, 0.4206], ["Ga", 0.512, 0.974, 0.4288], ["Ga", 0.7807, 0.2903, 0.4373], ["Ga", 0.5039, 0.4599, 0.441], ["Ga", 0.7227, 0.7474, 0.4339], ["As", 0.129, 0.3769, 0.3903], ["Sb", 0.3785, 0.1267, 0.3969], ["As", 0.1148, 0.8858, 0.3868], ["Sb", 0.3822, 0.6159, 0.3981], ["As", 0.6347, 0.3775, 0.3915], ["Sb", 0.8738, 0.1234, 0.3975], ["As", 0.6264, 0.8643, 0.3843], ["Sb", 0.8722, 0.6217, 0.3965], ["Ga", 0.0074, 0.2446, 0.3502], ["Ga", 0.2458, 0.0074, 0.3488], ["Ga", 0.0013, 0.7456, 0.3487], ["Ga", 0.2449, 0.5037, 0.3489], ["Ga", 0.5103, 0.2488, 0.3501], ["Ga", 0.746, 0.0051, 0.3485], ["Ga", 0.5019, 0.738, 0.3474], ["Ga", 0.7413, 0.5071, 0.3484], ["As", 0.125, 0.125, 0.3049], ["Sb", 0.375, 0.375, 0.3049], ["As", 0.125, 0.625, 0.3049], ["Sb", 0.375, 0.875, 0.3049], ["As", 0.625, 0.125, 0.3049], ["Sb", 0.875, 0.375, 0.3049], ["As", 0.625, 0.625, 0.3049], ["Sb", 0.875, 0.875, 0.3049], ["Ga", 0.0087, 0.0, 0.2613], ["Ga", 0.2413, 0.25, 0.2613], ["Ga", 0.0087, 0.5, 0.2613], ["Ga", 0.2413, 0.75, 0.2613], ["Ga", 0.5087, 0.0, 0.2613], ["Ga", 0.7413, 0.25, 0.2613], ["Ga", 0.5087, 0.5, 0.2613], ["Ga", 0.7413, 0.75, 0.2613], ["As", 0.125, 0.375, 0.2178], ["Sb", 0.375, 0.125, 0.2178], ["As", 0.125, 0.875, 0.2178], ["Sb", 0.375, 0.625, 0.2178], ["As", 0.625, 0.375, 0.2178], ["Sb", 0.875, 0.125, 0.2178], ["As", 0.625, 0.875, 0.2178], ["Sb", 0.875, 0.625, 0.2178], ["Ga", 0.0087, 0.25, 0.1742], ["Ga", 0.2413, 0.0, 0.1742], ["Ga", 0.0087, 0.75, 0.1742], ["Ga", 0.2413, 0.5, 0.1742], ["Ga", 0.5087, 0.25, 0.1742], ["Ga", 0.7413, 0.0, 0.1742], ["Ga", 0.5087, 0.75, 0.1742], ["Ga", 0.7413, 0.5, 0.1742], ["As", 0.125, 0.125, 0.1307], ["Sb", 0.375, 0.375, 0.1307], ["As", 0.125, 0.625, 0.1307], ["Sb", 0.375, 0.875, 0.1307], ["As", 0.625, 0.125, 0.1307], ["Sb", 0.875, 0.375, 0.1307], ["As", 0.625, 0.625, 0.1307], ["Sb", 0.875, 0.875, 0.1307], ["Ga", 0.0012, 0.0082, 0.0871], ["Ga", 0.2516, 0.2413, 0.0866], ["Ga", 0.0103, 0.5003, 0.0861], ["Ga", 0.2368, 0.7531, 0.0892], ["Ga", 0.5113, 0.9986, 0.0831], ["Ga", 0.7355, 0.2531, 0.0864], ["Ga", 0.5066, 0.5073, 0.0869], ["Ga", 0.7426, 0.7425, 0.0881], ["As", 0.1293, 0.3625, 0.0442], ["Sb", 0.3883, 0.1384, 0.0349], ["As", 0.122, 0.8764, 0.0481], ["Sb", 0.3621, 0.6266, 0.0431], ["As", 0.6239, 0.3874, 0.0431], ["Sb", 0.862, 0.1272, 0.0409], ["As", 0.6265, 0.8545, 0.0427], ["Sb", 0.8749, 0.6236, 0.0427], ["Ga", 0.0263, 0.2279, 0.0003], ["Ga", 0.2284, 0.01, 0.0053], ["Ga", 0.9944, 0.7711, 0.0002], ["Ga", 0.2625, 0.4655, 0.0021], ["Ga", 0.4941, 0.3115, 0.9924], ["Ga", 0.7589, 0.9614, 0.9996], ["Ga", 0.4947, 0.7382, 0.9957], ["Ga", 0.7648, 0.4778, 0.9975], ["Ti", 0.5575, 0.8104, 0.6766], ["O", 0.0912, 0.081, 0.9859], ["O", 0.1674, 0.8848, 0.6618], ["Ti", 0.6277, 0.215, 0.7577], ["O", 0.9508, 0.2904, 0.8054], ["Ti", 0.9175, 0.3393, 0.9264], ["Ti", 0.2622, 0.2737, 0.8806], ["Al", 0.4386, 0.3685, 0.5114], ["Ti", 0.1502, 0.0104, 0.7639], ["O", 0.6861, 0.4234, 0.5899], ["Ti", 0.8342, 0.5178, 0.8619], ["O", 0.7648, 0.3193, 0.7458], ["O", 0.4737, 0.8579, 0.9637], ["O", 0.1634, 0.4877, 0.5719], ["Ti", 0.6713, 0.363, 0.5205], ["Ti", 0.5654, 0.073, 0.6797], ["Al", 0.6065, 0.1218, 0.8496], ["O", 0.0922, 0.6368, 0.437], ["O", 0.6723, 0.9823, 0.955], ["O", 0.743, 0.6401, 0.8728], ["O", 0.2619, 0.1393, 0.7773], ["O", 0.9464, 0.8915, 0.5683], ["O", 0.1247, 0.303, 0.8651], ["O", 0.6774, 0.19, 0.5963], ["Ti", 0.0019, 0.9843, 0.9543], ["Ti", 0.3674, 0.0671, 0.5458], ["Al", 0.7162, 0.634, 0.5225], ["O", 0.6123, 0.6356, 0.5639], ["O", 0.1848, 0.3367, 0.6208], ["O", 0.5449, 0.2065, 0.6565], ["O", 0.8291, 0.7026, 0.5447], ["Ti", 0.502, 0.7506, 0.5581], ["Ti", 0.3459, 0.1592, 0.7292], ["O", 0.7649, 0.4948, 0.5122], ["Ti", 0.0992, 0.9556, 0.8523], ["O", 0.4325, 0.1145, 0.5925], ["O", 0.3437, 0.4161, 0.8937], ["O", 0.6247, 0.962, 0.8655], ["Al", 0.2142, 0.8384, 0.9324], ["O", 0.2207, 0.0629, 0.7112], ["O", 0.9671, 0.4951, 0.7597], ["O", 0.6718, 0.705, 0.4802], ["O", 0.2741, 0.1928, 0.9279], ["O", 0.2972, 0.7159, 0.9215], ["O", 0.5847, 0.6172, 0.7575], ["O", 0.9951, 0.4736, 0.6451], ["O", 0.3307, 0.6497, 0.7621], ["O", 0.1805, 0.3114, 0.4806], ["O", 0.0525, 0.3251, 0.5378], ["Ti", 0.7194, 0.3986, 0.695], ["O", 0.3944, 0.7725, 0.5976], ["Ti", 0.1216, 0.648, 0.4917], ["O", 0.534, 0.3027, 0.5452], ["Ti", 0.645, 0.3117, 0.9029], ["Ti", 0.5563, 0.9285, 0.9278], ["Ti", 0.1025, 0.7446, 0.6621], ["O", 0.6792, 0.2758, 0.4786], ["O", 0.8737, 0.0878, 0.9497], ["O", 0.598, 0.9405, 0.6531], ["O", 0.6048, 0.4672, 0.6609], ["O", 0.4032, 0.8139, 0.6808], ["Ti", 0.3169, 0.0555, 0.9104], ["O", 0.0178, 0.0076, 0.9018], ["Ti", 0.3473, 0.7348, 0.8694], ["O", 0.4302, 0.3472, 0.6217], ["Ti", 0.9529, 0.7406, 0.5699], ["O", 0.2368, 0.8629, 0.7394], ["O", 0.5729, 0.4653, 0.8933], ["O", 0.4217, 0.6041, 0.875], ["Ti", 0.8453, 0.0791, 0.8991], ["O", 0.0851, 0.8454, 0.9571], ["O", 0.7824, 0.6114, 0.6277], ["O", 0.1848, 0.9082, 0.8078], ["O", 0.758, 0.0337, 0.5312], ["Ti", 0.868, 0.3869, 0.7796], ["O", 0.706, 0.157, 0.8889], ["Al", 0.3694, 0.1611, 0.8129], ["O", 0.3895, 0.8115, 0.8111], ["Ti", 0.7197, 0.8256, 0.8688], ["O", 0.5504, 0.6825, 0.6454], ["Ti", 0.6179, 0.004, 0.5139], ["Ti", 0.2823, 0.9283, 0.694], ["O", 0.114, 0.1008, 0.4622], ["O", 0.0432, 0.2994, 0.9526], ["O", 0.4665, 0.0566, 0.9154], ["O", 0.9373, 0.4848, 0.5692], ["O", 0.6338, 0.8172, 0.7239], ["O", 0.7132, 0.5653, 0.9542], ["O", 0.2747, 0.9597, 0.9556], ["Ti", 0.0731, 0.5675, 0.9313], ["O", 0.4646, 0.1941, 0.767], ["O", 0.6372, 0.8078, 0.8151], ["O", 0.4646, 0.4697, 0.803], ["O", 0.5471, 0.2719, 0.861], ["O", 0.6392, 0.7803, 0.9119], ["Ti", 0.0425, 0.3853, 0.6005], ["O", 0.2262, 0.6659, 0.6577], ["O", 0.9533, 0.5905, 0.8365], ["O", 0.6707, 0.1625, 0.8043], ["Ti", 0.3408, 0.829, 0.4961], ["O", 0.8238, 0.9222, 0.8832], ["O", 0.2243, 0.6937, 0.8367], ["O", 0.6501, 0.1019, 0.7226], ["O", 0.0018, 0.8356, 0.845], ["O", 0.0608, 0.0855, 0.8277], ["Ti", 0.1122, 0.1796, 0.508], ["Ti", 0.5251, 0.2331, 0.5994], ["Ti", 0.3777, 0.6805, 0.6382], ["O", 0.0874, 0.6758, 0.8959], ["O", 0.5699, 0.8785, 0.5429], ["O", 0.8148, 0.5234, 0.6997], ["Ti", 0.9073, 0.582, 0.6607], ["O", 0.8932, 0.8881, 0.9825], ["O", 0.4095, 0.8865, 0.4553], ["O", 0.4511, 0.8522, 0.8796], ["O", 0.2408, 0.556, 0.4983], ["Ti", 0.2477, 0.7636, 0.785], ["O", 0.5762, 0.3384, 0.7188], ["Ti", 0.4576, 0.4115, 0.852], ["O", 0.0313, 0.5071, 0.4935], ["Ti", 0.1754, 0.4288, 0.5202], ["Al", 0.0183, 0.2202, 0.8435], ["O", 0.3232, 0.9221, 0.538], ["O", 0.9002, 0.3671, 0.4604], ["Ti", 0.6756, 0.7355, 0.7663], ["O", 0.3215, 0.3775, 0.5428], ["Ti", 0.3693, 0.5425, 0.9287], ["O", 0.7803, 0.3864, 0.8918], ["Ti", 0.4449, 0.5499, 0.7564], ["O", 0.4209, 0.7098, 0.5165], ["O", 0.7817, 0.4606, 0.816], ["O", 0.0871, 0.7037, 0.781], ["O", 0.4947, 0.6238, 0.9506], ["O", 0.0686, 0.7081, 0.5374], ["O", 0.3931, 0.4225, 0.9733], ["O", 0.9928, 0.1073, 0.5309], ["O", 0.2059, 0.7826, 0.475], ["O", 0.8257, 0.7032, 0.7658], ["O", 0.2233, 0.9098, 0.8863], ["Ti", 0.5019, 0.9005, 0.8316], ["O", 0.8093, 0.304, 0.5419], ["O", 0.2888, 0.1207, 0.8594], ["Ti", 0.9655, 0.6432, 0.7536], ["O", 0.9382, 0.9263, 0.4795], ["O", 0.4774, 0.0564, 0.8265], ["O", 0.3694, 0.5488, 0.6133], ["O", 0.9236, 0.2107, 0.8845], ["O", 0.019, 0.9991, 0.7504], ["O", 0.6334, 0.9854, 0.4629], ["O", 0.5446, 0.4658, 0.495], ["O", 0.5875, 0.2888, 0.9501], ["O", 0.3538, 0.3013, 0.8332], ["O", 0.4179, 0.4981, 0.7067], ["O", 0.2202, 0.5243, 0.9507], ["O", 0.7751, 0.3182, 0.657], ["O", 0.3959, 0.3518, 0.4606], ["O", 0.4253, 0.0371, 0.7018], ["Ti", 0.9053, 0.9853, 0.5275], ["Ti", 0.6267, 0.607, 0.9162], ["Ti", 0.06, 0.6969, 0.8418], ["O", 0.0179, 0.6323, 0.9724], ["Ti", 0.4695, 0.3712, 0.6795], ["Ti", 0.9125, 0.417, 0.524], ["O", 0.2422, 0.1465, 0.5343], ["O", 0.0011, 0.6746, 0.7003], ["O", 0.9953, 0.7073, 0.6251], ["O", 0.8332, 0.3624, 0.9698], ["Ti", 0.649, 0.5542, 0.6159], ["O", 0.9409, 0.2736, 0.6062], ["Ti", 0.786, 0.2962, 0.6008], ["O", 0.3514, 0.2816, 0.6996], ["O", 0.4847, 0.0917, 0.5135], ["O", 0.9615, 0.4798, 0.9056], ["Ti", 0.2922, 0.4183, 0.5968]]}, "definitions": "The barrier for holes is the channel's valence edge less the insulator's, and that for electrons is the insulator's conduction edge less the channel's. By our own rule, the glass's valence edge passes over one filled level for every 20 anions, which in oxides usually puts it 0.2 to 0.7 eV under the highest, and with nitrogen can put it further. Its conduction edge passes over up to as many empty levels that are spread over fewer than ten atoms.", "run_times": ["r²SCAN and HSE06 on the channel's crystal in our DFT code (8 atoms): 91 s on 16 vCPUs (AMD EPYC).", "melt, quench and vibrations of the glass with PET-MAD, 6 runs (106 atoms): 2,330 to 3,290 s each on 4 vCPUs (AMD EPYC).", "r²SCAN relaxation of the glass in our DFT code, 6 runs (106 atoms): 191 to 702 s each on 16 vCPUs (AMD EPYC, Intel Xeon).", "levels of the glass in our DFT code, once with HSE06 and twice with dielectric-dependent PBE0, 6 runs (106 atoms): 245 to 395 s each on 16 vCPUs (AMD EPYC).", "melt and quench of the insulator on the channel with PET-MAD, 10 runs (262 atoms): 680 to 1,458 s each on 16 vCPUs (AMD EPYC, Intel Xeon).", "r²SCAN relaxation of the stack in our DFT code, 10 runs (262 atoms): 291 to 994 s each on 16 vCPUs (AMD EPYC, Intel Xeon)."]}